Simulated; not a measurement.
{"material": "amorphous Al₆₂Mg₂₃Na₁₅ oxide", "family": "silicate glasses and oxynitrides", "design": {"base": "Al", "second": "Na", "second_percent": 15, "third": "Mg", "third_percent": 23, "fourth": null, "fourth_percent": 0, "nitrogen": 0}, "nominal_atomic_percent": {"Al": 27.74, "Mg": 10.29, "Na": 6.71, "O": 55.26}, "method": "One cell of this glass, which learned potentials quenched from the melt and DFT then relaxed. One cell's values scatter about the glass's. Springs kept the hot anions from pairing. So fast a quench leaves more disorder than a real glass has, and the composition may really crystallise or unmix. VASP then calculated the cells in r²SCAN+rVV10 at one k-point, without spin. A cell counts as relaxed if no force is over 0.15 eV/Å. A learned potential proposes how the ions follow a strain or a field, and directions in which it slides are pinned. That can leave one cell's modulus a fifth too high. The moduli are Voigt's averages, an upper bound. Neighbours are counted within 1.32 times the cation's usual distance to its three nearest anions, and their means are over the cations. The mean bond length averages each kind of bond's median. The formation energy is from the elements' crystals and molecules, whose runs had their own cutoff and k-meshes, with no correction. The electrons' responses are plain r²SCAN's. The spectrum is of independent electrons on a finer mesh, with the empty bands raised by HSE06's shift. Tauc's line is fitted where α is 30,000 to 200,000 per cm, and no gap is given where it ends well below the cells' lowest transitions. The index is at 633 nm, from ε∞ in a finite field, with that spectrum's dispersion.", "check_against_measurements": {"summary": "Against measurements on dense films and bulk glasses of oxides and oxynitrides, this method's mean error, and its root-mean-square error in a change, were: density 1% low and 5% (45 cases); Young's modulus 18% low and 21% (29 cases); index 1% high and 3% (34 cases); dielectric constant κ 3% low and 37% (76 cases); Tauc gap 13% low and 23% (31 cases, and 1 with no value). Over amorphous materials of all sorts, they were 1% high and 2% for 50 bond lengths, and 1% high and 13% for 53 coordination numbers. No formation energy or thermal conductivity was compared.", "properties": {"density": {"bar": "met", "least_change_taken_as_resolved": "12%"}, "Young's modulus": {"bar": "missed, with an error in a change of 21% (23% among films), against a bar of 11% and 64% for predicting no change", "least_change_taken_as_resolved": "26%"}, "refractive index": {"bar": "missed, with an error in a change of 4.1% among films, against a bar of 3.5% and 19% for predicting no change", "least_change_taken_as_resolved": "7%"}, "dielectric constant κ": {"bar": "missed, with an error in a change of 37% (45% among films), against a bar of 15% and 90% for predicting no change", "least_change_taken_as_resolved": "45%"}, "Tauc gap": {"bar": "missed, with an error in a change of 23%, against a bar of 9% and 39% for predicting no change", "least_change_taken_as_resolved": "26%"}, "mean bond length": {"bar": "missed, with an error in a change of 2.7% among films, against a bar of 2% and 22% for predicting no change", "least_change_taken_as_resolved": "4%"}, "mean coordination number": {"bar": "missed, with an error in a change of 13% (15% among films), against a bar of 10% and 69% for predicting no change", "least_change_taken_as_resolved": "17%"}}}, "atoms_in_the_cell": {"Al": 27, "Mg": 10, "Na": 7, "O": 54}, "density_g_per_cm3": 2.765, "youngs_modulus_gpa": 103.868, "mean_coordination": 4.386, "mean_bond_length_angstrom": 1.946, "formation_energy_ev_per_atom": -3.018, "static_dielectric_constant": 7.745, "refractive_index": 1.611, "tauc_gap_ev": 5.03, "bulk_modulus_gpa": 76.521, "shear_modulus_gpa": 40.772, "electronic_dielectric_constant": 2.553, "hse06_gap_between_levels_at_gamma_ev": 4.786, "failures": [], "structure_from_the_learned_potential": {"cubic_cell_side_angstrom": 10.635, "positions_angstrom": {"Al": [[2.302, 2.272, 2.835], [6.24, 6.778, 2.33], [10.045, 9.989, 7.145], [1.464, 2.883, 10.621], [7.437, 10.285, 0.318], [3.63, 7.983, 1.268], [2.511, 6.256, 5.282], [6.542, 8.61, 8.34], [2.826, 9.826, 3.582], [1.75, 0.981, 8.145], [9.699, 9.015, 1.713], [8.564, 3.693, 4.711], [8.596, 6.904, 4.036], [9.866, 5.143, 9.236], [6.924, 3.924, 9.929], [3.69, 5.129, 10.262], [6.213, 0.873, 8.401], [7.381, 4.343, 2.399], [5.973, 9.477, 3.072], [3.241, 3.275, 5.977], [8.132, 7.011, 10.584], [7.466, 10.134, 5.811], [3.858, 9.732, 9.057], [10.437, 6.843, 6.485], [0.783, 2.151, 5.845], [5.708, 4.198, 6.245], [4.233, 4.54, 3.352]], "Mg": [[8.082, 0.834, 2.766], [1.661, 4.549, 8.011], [10.148, 0.41, 10.226], [10.461, 9.402, 4.24], [1.887, 10.123, 1.004], [4.532, 2.828, 9.018], [4.199, 6.662, 7.741], [2.037, 8.849, 6.463], [9.853, 8.429, 9.311], [7.634, 5.945, 7.264]], "Na": [[5.238, 1.918, 1.311], [1.235, 6.611, 2.751], [8.443, 2.555, 7.471], [5.457, 1.357, 4.898], [1.681, 7.322, 9.978], [9.511, 2.841, 1.357], [5.341, 7.753, 5.337]], "O": [[5.814, 5.142, 2.848], [7.437, 4.002, 6.026], [3.041, 3.441, 10.156], [1.281, 1.231, 9.862], [9.385, 10.206, 8.701], [7.411, 6.133, 1.217], [0.412, 0.78, 6.942], [4.506, 9.721, 4.019], [8.285, 8.69, 0.613], [7.68, 7.399, 8.915], [6.724, 10.085, 9.357], [0.899, 6.942, 5.159], [2.883, 5.813, 8.86], [5.326, 4.646, 9.856], [6.908, 0.857, 6.806], [0.325, 3.889, 9.729], [2.439, 4.798, 6.221], [9.845, 6.621, 10.226], [3.277, 9.19, 10.619], [5.254, 8.127, 1.891], [2.572, 0.581, 2.48], [1.066, 2.77, 1.674], [3.187, 5.859, 3.736], [0.164, 8.363, 7.422], [9.767, 10.414, 2.74], [9.789, 7.796, 3.032], [4.67, 3.716, 4.859], [9.203, 9.89, 5.664], [8.62, 0.887, 0.595], [2.449, 10.015, 8.012], [8.558, 5.156, 3.572], [6.56, 2.392, 9.15], [2.138, 2.388, 4.688], [1.624, 9.814, 4.844], [2.384, 8.598, 2.357], [3.326, 6.327, 0.837], [5.717, 5.825, 6.857], [2.005, 2.549, 7.267], [6.41, 10.577, 1.706], [3.732, 3.181, 2.419], [8.189, 4.708, 8.946], [4.83, 8.346, 8.573], [0.217, 9.271, 0.344], [8.829, 6.737, 5.796], [4.629, 3.084, 7.13], [9.97, 2.972, 5.446], [4.482, 0.766, 8.884], [7.022, 10.472, 4.162], [3.328, 7.47, 6.224], [7.838, 2.779, 3.358], [7.422, 3.528, 0.89], [10.581, 5.586, 7.697], [6.815, 8.777, 6.659], [7.013, 7.694, 3.627]]}}, "structure_relaxed_by_dft": {"cubic_cell_side_angstrom": 10.624, "positions_angstrom": {"Al": [[2.305, 2.268, 2.832], [6.225, 6.772, 2.327], [10.038, 9.978, 7.132], [1.461, 2.879, 10.61], [7.42, 10.272, 0.31], [3.608, 7.967, 1.284], [2.508, 6.253, 5.273], [6.534, 8.598, 8.328], [2.822, 9.819, 3.589], [1.759, 0.98, 8.139], [9.693, 9.003, 1.709], [8.552, 3.687, 4.703], [8.583, 6.902, 4.037], [9.857, 5.132, 9.22], [6.916, 3.923, 9.91], [3.68, 5.128, 10.253], [6.204, 0.878, 8.379], [7.384, 4.359, 2.381], [5.966, 9.468, 3.066], [3.24, 3.271, 5.968], [8.128, 7.001, 10.58], [7.459, 10.114, 5.798], [3.854, 9.716, 9.063], [10.425, 6.832, 6.469], [0.784, 2.146, 5.841], [5.698, 4.19, 6.24], [4.23, 4.538, 3.341]], "Mg": [[8.084, 0.827, 2.758], [1.663, 4.548, 8.003], [10.132, 0.406, 10.203], [10.458, 9.398, 4.231], [1.877, 10.109, 1.011], [4.526, 2.824, 9.012], [4.186, 6.655, 7.73], [2.045, 8.849, 6.466], [9.826, 8.418, 9.292], [7.623, 5.925, 7.241]], "Na": [[5.334, 1.977, 1.335], [1.223, 6.59, 2.759], [8.44, 2.545, 7.46], [5.464, 1.366, 4.897], [1.661, 7.331, 9.972], [9.492, 2.81, 1.374], [5.324, 7.741, 5.327]], "O": [[5.808, 5.134, 2.837], [7.428, 4.003, 6.021], [3.029, 3.443, 10.132], [1.281, 1.228, 9.854], [9.363, 10.19, 8.685], [7.411, 6.122, 1.226], [0.414, 0.78, 6.944], [4.502, 9.712, 4.021], [8.276, 8.682, 0.614], [7.674, 7.394, 8.91], [6.717, 10.076, 9.335], [0.888, 6.915, 5.135], [2.87, 5.818, 8.858], [5.317, 4.641, 9.848], [6.906, 0.857, 6.786], [0.328, 3.875, 9.701], [2.455, 4.802, 6.226], [9.837, 6.61, 10.213], [3.251, 9.162, 10.612], [5.239, 8.12, 1.887], [2.564, 0.577, 2.483], [1.062, 2.767, 1.675], [3.197, 5.864, 3.732], [0.169, 8.35, 7.409], [9.782, 10.409, 2.729], [9.773, 7.789, 3.03], [4.663, 3.718, 4.851], [9.195, 9.863, 5.653], [8.612, 0.876, 0.599], [2.453, 10.001, 8.008], [8.543, 5.156, 3.576], [6.554, 2.391, 9.136], [2.137, 2.39, 4.683], [1.623, 9.816, 4.855], [2.365, 8.589, 2.37], [3.305, 6.315, 0.845], [5.704, 5.818, 6.856], [2.005, 2.547, 7.259], [6.397, 10.563, 1.698], [3.734, 3.175, 2.41], [8.178, 4.702, 8.927], [4.826, 8.331, 8.575], [0.213, 9.256, 0.334], [8.811, 6.738, 5.796], [4.624, 3.068, 7.122], [9.955, 2.963, 5.445], [4.478, 0.761, 8.881], [7.026, 10.456, 4.147], [3.316, 7.469, 6.219], [7.832, 2.777, 3.342], [7.415, 3.522, 0.882], [10.57, 5.582, 7.685], [6.793, 8.765, 6.646], [7.0, 7.688, 3.624]]}}, "run_times": ["melt and quench on the learned potential PET-MAD-S 1.6 (with VASP's single points, to correct its pressure), 6 runs (98 to 101 atoms): 5,617 to 5,772 s each on 4 vCPUs (AMD EPYC).", "r²SCAN+rVV10 relaxation in VASP, 6 runs (98 to 101 atoms): 350 to 676 s each on 16 vCPUs (AMD EPYC, Intel Xeon).", "r²SCAN response to a field in VASP, 4 runs (98 to 99 atoms): 545 to 1,144 s each on 16 vCPUs (AMD EPYC, Intel Xeon).", "r²SCAN+rVV10 force constants in VASP, 4 runs (98 to 99 atoms): 942 to 1,065 s each on 16 vCPUs (AMD EPYC).", "r²SCAN+rVV10 elastic constants in VASP, 6 runs (98 to 101 atoms): 1,039 to 1,966 s each on 16 vCPUs (AMD EPYC, Intel Xeon).", "HSE06 levels in VASP, 4 runs (98 to 99 atoms): 106 to 150 s each on 16 vCPUs (AMD EPYC, Intel Xeon).", "r²SCAN optical spectrum in VASP, 4 runs (98 to 99 atoms): 260 to 579 s each on 16 vCPUs (AMD EPYC)."]}